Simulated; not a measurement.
{"formula": "Y2Ru2O7", "space_group": "Fd-3m", "property": "vacancy", "of": {"defect": "O vacancy", "site": ["O", "48f", 0.4138, 0.125, 0.125], "charge": 0}, "method": {"name": "r²SCAN supercell, relaxed in a fixed cell", "program": "dft", "known_error": "In 25 pure metals the vacancy's energy was 0.3 eV from the measured one on average and up to 1.1 eV off, and O's in twelve oxides 0.8 eV and up to 1.9; no alloy or metallic compound was checked, and of magnetic compounds only two oxides, whose O vacancies were 0.3 and 0.9 eV too high."}, "notes": ["It is in an antiferromagnetic supercell of 88 atoms that repeats every 10.2 Å.", "In the compound the chemical potential of O is at most its element's, and wherever it is lower, the vacancy costs less by as much.", "Only the neutral defect was calculated, though in a crystal with a gap a charged one may cost less.", "An element's sites are numbered in the order in which the structure lists them.", "The remaining notes are on the crystal's structure and ground state.", "r²SCAN can choose the wrong magnetic order, or give one to a crystal that really has none."], "caution": "The crystal's structure or ground state is in some doubt; see the notes after the results.", "values": {"formation_energy_with_its_atom_put_in_its_element_eV": 4.1, "the_same_with_no_atom_moved_eV": 4.66, "element_as": "O₂ molecules", "change_of_net_moment_muB": 0.0}, "structure": {"origin_choice": 2, "cell": {"a": 10.149}, "sites": [["Y", "16c", 0, 0, 0], ["Ru", "16d", 0.5, 0.5, 0.5], ["O", "8a", 0.125, 0.125, 0.125], ["O", "48f", 0.4138, 0.125, 0.125]], "relaxed_in": "r²SCAN", "starting_structure": "a calculated one from the Materials Project"}, "ground_state": {"method": "r²SCAN", "program": "dft", "energy_above_hull_meV_per_atom": 0, "magnetic_order": "antiferromagnetic", "kind_of_order_is_decided_in_this_method": false}, "notes_on_the_results": {"notes": ["Of the sites that DFT relaxed, the cheapest is O2.", "Relaxing moves the nearest atoms: 2 Ru by 0.09 Å inwards on average.", "The crystal's gap in r²SCAN is 0.13 eV, and the vacancy leaves no level deep in it, and no free electrons or holes. Its filled levels lie in the valence band or near it, so any electrons that it frees lie that low, which doesn't rule out a deep donor.", "A learned potential (PET-OMat) gave DFT its first guesses, and found no other low minimum by pushing the atoms around this vacancy. Also relaxed: another O2, 0.02 eV higher (its largest move is Y's 0.23 Å and its highest filled level lies about 0.2 eV above the valence band); a third O2, 0.07 eV higher (its largest move is Ru's 0.19 Å). A further site was relaxed only with that potential, which puts O1 higher, though it can misrank them.", "The remaining notes are on the crystal's structure and ground state.", "The magnetic order is undecided, since the states that were compared may fill their orbitals differently.", "In its magnetic order, a distortion shifts atoms by up to 0.02 Å, which is averaged out in the structure that is given.", "Without a U, the gap in r²SCAN of a compound with moments on an open d shell can be several times too narrow.", "The ground state leaves out spin–orbit coupling, which is strong on Ru, and can change or remove the moments, and with them the order and any gap."]}, "run_times": {"this_property": ["The learned potential PET-OMat, relaxations of a supercell with a vacancy (87 atoms, 4 defect positions): 62 s on 16 vCPUs (Intel Xeon).", "r²SCAN relaxation in a fixed cell, 4 runs (16 k-points, spin-polarised): from 23 min (88 atoms, 8 steps) to 46 min (87 atoms, 10 steps) on 16 vCPUs (AMD EPYC), summing to 2.1 h.", "r²SCAN single point, 8 runs (spin-polarised): from 26 s (44 atoms, 32 k-points) to 13 min (87 atoms, 36 k-points) on 16 vCPUs, summing to 58 min.", "Together these used 49 vCPU-hours.", "Its runs, timed or not, include those on the perfect crystal, but not any shared ones behind its element's energy."]}}